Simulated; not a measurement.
{"formula": "Cs2SO4", "space_group": "Pnma", "property": "relaxed structure and ground state", "method": {"name": "SCAN", "program": "VASP 6.6.1", "in_general": "The crystal is relaxed with density functional theory in VASP, a plane-wave PAW code, using SCAN, a meta-GGA functional, with spin. DFT starts from a learned potential's guess (PET-MAD or PET-OMat) where that lies near the starting structure, and from the starting structure too where the guess goes far. A few collinear magnetic orders are tried wherever a moment survives, and the relaxation keeps the starting symmetry unless such an order lowers it. All this is at 0 K, for perfectly ordered crystals, without zero-point energy, spin–orbit coupling, a Hubbard U or long-range dispersion forces. VASP gives the energies, forces and stresses, and our own optimiser moves the atoms and the cell, with the stress corrected for the finite cutoff."}, "structure": {"cell": {"a": 8.257, "b": 6.23, "c": 10.89}, "sites": [["Cs", "4c", 0.0149, 0.25, 0.1983], ["Cs", "4c", 0.3243, 0.25, 0.9068], ["S", "4c", 0.2557, 0.25, 0.5814], ["O", "4c", 0.2029, 0.25, 0.451], ["O", "4c", 0.4343, 0.25, 0.5891], ["O", "8d", 0.1904, 0.0557, 0.6428]], "relaxed_in": "SCAN", "starting_structure": "a measured one from the Crystallography Open Database", "before_relaxation": {"space_group": "Pnma", "cell": {"a": 8.239, "b": 6.256, "c": 10.937}, "sites": [["Cs", "4c", 0.0112, 0.25, 0.2015], ["Cs", "4c", 0.323, 0.25, 0.9094], ["S", "4c", 0.2594, 0.25, 0.5827], ["O", "4c", 0.2023, 0.25, 0.4546], ["O", "4c", 0.4374, 0.25, 0.5867], ["O", "8d", 0.1961, 0.0576, 0.6446]]}}, "values": {"volume_Å3_per_atom": 20.01, "density_g_per_cm3": 4.29, "formation_energy_eV_per_atom": -2.08, "band_gap_eV": 6.05, "least_direct_gap_eV": 6.06, "magnetic_order": "none"}, "measured": ["Measured at an unlisted temperature: a = 8.239 Å, b = 6.256 Å and c = 10.937 Å (Weber et al., Journal of Physics: Condensed Matter 1, 8543, 1989; COD 1530987). The relaxed volume is 0.6% smaller. In the measured cell, the relaxed fractional coordinates put every atom within 0.06 Å of its measured place."], "notes_on_the_results": {"notes": ["Relaxed Cs₂SO₄: space group Pnma, 28 atoms in the primitive cell, 20.01 Å³ per atom, 4.29 g/cm³", "Neighbours: Cs1 has 9 O at 3.05 to 3.36 Å. Cs2 has 11 O at 3.16 to 3.58 Å [2 more O at 4.27 Å]. S has 4 O (3 at 1.48 and 1 at 1.49 Å). O1 has 1 S at 1.49 Å and 5 Cs (1 at 3.05, 3 at 3.16 and 1 at 3.49 Å). O2 has 1 S at 1.48 Å and 5 Cs at 3.20 to 3.58 Å. O3 has 1 S at 1.48 Å and 5 Cs at 3.08 to 3.31 Å. The shortest Cs–S distance is 3.56 Å.", "Formation energy: −2.080 eV per atom, from bcc Cs (space group Im-3m), orthorhombic S₈ (space group Fddd) and O₂ molecules.", "Magnetism: no moments survive from a start with parallel spins.", "Band gap (SCAN): 6.05 eV, indirect, from a point near k = (0, 0.25, 0) to Γ. At their nearest, the two edges' k-points lie 0.25 Å⁻¹ apart. The least direct gap is 6.06 eV, at Γ. Here k is in the reciprocal axes of the conventional cell."]}, "run_times": {"this_calculation": ["VASP, SCAN single point (28 atoms, 12 k-points, spin-polarised, light settings): 11 min on 4 vCPUs (Intel Xeon).", "VASP, SCAN single point (28 atoms, 54 k-points): 6.1 min on 16 vCPUs (Intel Xeon).", "The learned potential PET-OMat, finite-difference Hessian to precondition DFT's relaxation (28 atoms): 7 s on 4 vCPUs (AMD EPYC).", "VASP, SCAN relaxation (28 atoms, 12 k-points, 10 steps): 15 min on 16 vCPUs (Intel Xeon).", "VASP, SCAN single point with band energies (28 atoms, 24 k-points, bands at 54 k-points): 13 min on 16 vCPUs (Intel Xeon).", "Together these used 9.9 vCPU-hours."]}}